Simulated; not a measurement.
{"title": "A matched pair for the selective deposition of Ru: Ru(EtCp)₂, with butanal as the inhibitor, on Ru(0001) and on hydroxylated Si₃N₄", "precursor": "Ru(EtCp)₂ [bis(ethylcyclopentadienyl)ruthenium]", "inhibitor": "butanal", "co-reactant": "H₂ [hydrogen]", "series": ["Selective deposition: Ru(EtCp)₂ [bis(ethylcyclopentadienyl)ruthenium], after each inhibitor, on two surfaces. The first is bare Ru(0001), and the second is β-Si₃N₄(0001) with 6.0 OH and 6.0 NH per nm²", "Selective deposition: Ru(EtCp)₂ [bis(ethylcyclopentadienyl)ruthenium], after butanal, on two surfaces. The first is bare Ru(0001), and the second is each member in turn"], "method": "Plane-wave PAW DFT, on periodic slabs. Learned potentials quenched any glass and proposed the poses and paths, and r²SCAN+rVV10 refined the lowest, so it gives the structures, bond lengths and charges. The other functionals' energies are single points on those structures, with hybrids only where the slab has a gap. A lower pose or path may exist, and only a few sorts of first reaction were searched. On a layer those were up to three sorts at what is left of the surface, and one attack on the inhibitor.", "known_errors": "Such calculations failed our test of whether they predict a measured selectivity. A kinetic rule, which we fixed beforehand, turned their energies into a call of growth on one surface, on the other, or with no selectivity. It was right for 22 of 50 published cases (44%), where always saying “no selectivity” is right for 25. Of the 25 selective cases it got 6 and had 3 backwards, and it called 9 of the other 25 selective. Where all the functionals agreed it was right for 19 of 38. On 24 further cases it got 11, as does that same guess. This tests the slabs, the energies and that rule together, and says nothing of any one energy's accuracy. The simpler comparisons of rates that are given here weren't tested themselves, and neither they nor the methods' agreement should be read as a forecast of whether or where a film grows. Each surface is one small, ideal patch, which is taken to stay as it is. A rate is that of the most reactive site that was found, however scarce, so a face with few such sites can seem as reactive as one with many. Steps, grain boundaries, dirt, later reactions, the precursor's decomposition in the gas and the growth of nuclei are left out, so a ratio of first steps' rates isn't a film's selectivity. This method's transition states missed our check against measurements: r²SCAN+rVV10 put 18 of 19, mostly of small molecules on silicon and metals, lower against the gas than experiments do, and was off by 0.38 eV on average (76% of their mean size, or 3.7 decades in a rate at 250 °C), and rev-vdW-DF2 by 0.30 eV (59%). A second check judged r²SCAN+rVV10's mean errors by pass marks that we fixed beforehand. Its measurements are mostly of small molecules, and its desorptions mostly of weakly bound ones, near 200 K. The 55 free-energy barriers to desorption from metals were 22% off, mostly too high, which passes, but is no better than guessing one value for all (rev-vdW-DF2 was 30% off, mostly too low, and misses). Without Au and Ag r²SCAN+rVV10's error is 32%, which would miss. The 31 on bare oxides and graphite were 18% off, which passes (rev-vdW-DF2 was 29% off, and misses). The 20 prefactors of desorption were 1.5 decades off, mostly too high, which only just passes, but is no better than guessing one value for all. The 16 free-energy barriers to a first reaction on metals were 26% off, mostly too low, which misses (rev-vdW-DF2 was 26% off, mostly too low, and misses). The 14 free-energy barriers to a layer's decomposition on metals were 51% off, mostly too high, which misses, and is no better than guessing one value for all (rev-vdW-DF2 was 50% off, and misses). The worst was four times too high, in a perfect layer that left its fragments no free site, and 3 more layers gave no value. The 10 chances that a precursor reacts at a collision were 4.2 decades off, too high in 8, which misses, and is no better than guessing one value for all (rev-vdW-DF2 was 4.0 decades off, too high in 8, and misses). About half of those references are our estimates from the dose that saturates a face, whereas the calculation is for its best site. The 12 chances that H₂ or CH₄ reacts at a collision with a metal were 1.6 decades off, too high in 12, which passes (rev-vdW-DF2 was 1.0 decades off, too high in 10, and passes). The 43 full layers' densities were 27% off, which misses. On metals the outcome was right for 42 of 43 molecules that react on heating, and 18 of 27 that leave whole, which misses. Another 5 of its slowest cases hadn't ended. No rate was checked for a precursor of Mo, Ru or Hf, on a native oxide, or for any precursor on a layer. The hydroxylated Si₃N₄ slab isn't in its lowest form. The values here count from the slab as it was prepared, unless they say otherwise.", "definitions": "Energies are electronic ones, in eV, with no zero-point term. A binding energy, a top and a reaction energy count from the surface and the molecule apart, and are negative where they lie lower. A reaction's top is its highest saddle, or what stands in for one, and its products may lie higher still. Its barrier is that top above the whole molecule's bound state, as it's given. No barrier was searched between that state and the gas or a path's start, so the desorption barrier is taken as the binding's size. A reaction's values are those of the site where its path was followed, and its product may lie lower at another. A table of the fastest reaction's rates takes each method's own fastest at each temperature. But on a layer each reaction's way in from the gas was followed too, and gives the top where it's the harder step. A layer's loss counts from the intact layer, with any co-reactant apart. It's that of one of the better-held molecules, so a weaker one may go sooner, and the last ones later. A method that has no value for it is given r²SCAN+rVV10's in the fates. Those and the uptakes are a freshly dosed layer's, before any co-reactant. A star marks what is bound to the surface, and ·H a molecule or ligand that has taken up a hydrogen.", "rates": {"about": "Rates are by transition-state theory, from each named method's energies on r²SCAN+rVV10's structures, with a value for each temperature. The spread is the range of the methods' logarithms. rev-vdW-DF2 and optB88-vdW are close kin, so their agreement shows little. Gases are ideal, with their translation, rigid rotation, symmetry number and spin. Calculated vibrations are r²SCAN+rVV10's harmonic ones, of the whole molecule and of the surface's light atoms that it engages. A small imaginary one counts as real, and any under 50 cm⁻¹ is raised to that. Estimated vibrations come from a rule of ours, which turns a gas's rigid motions into soft vibrations and is fitted to calculated ones, so their prefactors are only typical ones. On 919 calculated states, most of them outside that fit, it misses the free energy's thermal part by 12% on average (about 13-fold in a rate at 280 °C), and by far more with bulky ligands, so it's shifted to match a like calculated state where there is one. For a bulky precursor that is bonded or reacting on an insulator's layer, that shift instead comes from fits of ours to how tightly its structure is held, made on about 4,000 calculated states. With each face left out in turn, they miss those states' thermal part by 5% on average (about threefold in a rate at 250 °C). They're less sure in the most crowded states, and at a top that is no saddle. On a conductor's layer the same fits are used, and are less sure, since they were made on insulators. They're corrected there by half of their mean miss on the clean face, for that precursor or else for others. Every site is taken to cover 0.2 nm², to match the calculated one, to ignore its neighbours and to trap each molecule that strikes it while it's empty. Desorption follows from that by detailed balance. “At once” marks a constant over kT/h, about 10¹³ s⁻¹, where this theory fails and no spread is given. A reaction's rate is how fast an unreacted site is converted for good, if that were its only reaction. A product can fall back until its by-product leaves, or until a further step uses it up, which is assumed to take a second. Only the time that a site spends unreacted is counted, so a rate can exceed that step's. A layer's group that leaves as a molecule counts as lost only once it's in the gas. An H atom that splits off an arriving molecule on a metal is assumed not to return. The rate includes the wait for a molecule, so it can't exceed the collisions, and methods that all reach that limit may still differ on the barrier. Tunnelling, other conformers and a weakly bound molecule's free gliding are left out, so the spread isn't the whole error. These are single steps on an ideal face, and not rates of growth.", "celsius": [150, 250, 350], "pressures_Pa": {"precursor": 10, "inhibitor": 100, "co-reactant": 100}}, "surfaces": {"Ru(0001)": {"is": "bare Ru(0001)", "work_function_eV": {"r²SCAN+rVV10": 5.15}}, "hydroxylated Si₃N₄": {"is": "β-Si₃N₄(0001) with 6.0 OH and 6.0 NH per nm²", "note": "The crystal's own narrow channels run straight through the slab, to its held back. Its lowest empty level lies at its back.", "slab's_band_edges_from_the_vacuum_eV": {"r²SCAN+rVV10": {"highest_filled": -6.61, "lowest_empty": -1.92}, "HSE06-D3(BJ)": {"highest_filled": -7.25, "lowest_empty": -2.17}}}}, "precursor_on_the_clean_surfaces": {"Ru(0001)": {"cell": "1.01 nm², 64 atoms before the gas, 3×3 k-points and 510 eV", "doubts": ["Some of these results are doubtful; see the notes after them."], "whole_molecule": {"shortest_distances_Å": {"its Ru to the face's Ru": 2.56, "its C to the face's Ru": 2.14}, "its_most_stretched_bond": "Ru–C, by 114%", "bader_charge_of_the_bound_molecule_e": -0.38, "binding_energy_eV": {"r²SCAN+rVV10": -3.15, "rev-vdW-DF2": -2.7, "optB88-vdW": -2.62, "spread": "0.53 eV (17%)"}, "vibrations": "calculated", "desorption": {"log10_prefactor_per_second_at_250_C": 18.1, "log10_rate_constant_per_second": {"r²SCAN+rVV10": [-20.3, -13.0, -8.0], "rev-vdW-DF2": [-15.0, -8.6, -4.3], "optB88-vdW": [-14.0, -7.9, -3.7], "spread": [6.3, 5.1, 4.3]}}}, "fastest_reaction_by_r²SCAN+rVV10_at_250_C": {"equation": "Ru(EtCp)₂ → C₁₄H₁₇Ru* + H*, by C–H scission", "doubts": ["Its top is the highest structure on the lowest way through all that DFT's search calculated, and may be no true saddle.", "Some of these results are doubtful; see the notes after them."], "sort": "scission of one of its C–H bonds", "lengths_at_its_top_Å": {"C–H, parting": 1.44}, "bader_charge_of_the_gas's_atoms_at_its_end_e": -0.59, "barrier_eV": {"r²SCAN+rVV10": 0.21, "rev-vdW-DF2": 0.18, "optB88-vdW": 0.22, "spread": "0.04 eV (19%)"}, "reaction_energy_eV": {"r²SCAN+rVV10": -3.94, "rev-vdW-DF2": -3.44, "optB88-vdW": -3.31, "spread": "0.63 eV (16%)"}, "vibrations": "calculated", "log10_prefactor_per_second_at_250_C": 13.0, "notes_on_the_results": {"doubts": ["An approximate top stands in for its transition state, so its rate is rough.", "On its path the molecule comes near its periodic image, so the values include that contact."]}}, "log10_rate_of_the_fastest_reaction_per_site_per_second": {"r²SCAN+rVV10": [4.2, 4.1, 4.1], "rev-vdW-DF2": [4.2, 4.1, 4.1], "optB88-vdW": [4.2, 4.1, 4.1], "spread": [0.0, 0.0, 0.0]}, "other_reactions": [{"equation": "Ru(EtCp)₂ → Ru(EtCp)* + EtCp*", "no_result": "DFT followed it, but its top, its product or its rate was unsound, so its values are left out. As calculated it wasn't clearly faster than those that are given, though it might be."}], "notes_on_the_results": {"doubts": ["The bound molecule comes within 2.3 Å of its periodic image, so its energy includes that contact.", "The bound molecule has a bond far longer than in the gas (Ru–C, by 114%), so it's only loosely called whole. Its binding, and the barriers that count from it, are those of a molecule that has already opened or partly come apart."]}}}, "inhibitor_on_the_clean_surfaces": {"Ru(0001)": {"cell": "1.01 nm², 64 atoms before the gas, 3×3 k-points and 540 eV", "whole_molecule": {"shortest_distances_Å": {"its C to the face's Ru": 2.16, "its O to the face's Ru": 2.12, "its H to the face's Ru": 1.82}, "its_most_stretched_bond": "C–O, by 12%", "bader_charge_of_the_bound_molecule_e": -0.56, "binding_energy_eV": {"r²SCAN+rVV10": -1.67, "rev-vdW-DF2": -1.35, "optB88-vdW": -1.28, "spread": "0.39 eV (23%)"}, "vibrations": "calculated", "desorption": {"log10_prefactor_per_second_at_250_C": 18.3, "log10_rate_constant_per_second": {"r²SCAN+rVV10": [-1.5, 2.3, 4.8], "rev-vdW-DF2": [2.2, 5.3, 7.4], "optB88-vdW": [3.1, 6.0, 8.0], "spread": [4.6, 3.7, 3.2]}}}, "fastest_reaction_by_r²SCAN+rVV10_at_250_C": {"equation": "butanal → C₄H₇O* + H*, by C–H scission", "doubts": ["Some of these results are doubtful; see the notes after them."], "sort": "scission of one of its C–H bonds", "lengths_at_its_top_Å": {"C–H, parting": 1.49}, "bader_charge_of_the_gas's_atoms_at_its_end_e": -0.89, "barrier_eV": {"r²SCAN+rVV10": 0.11, "rev-vdW-DF2": 0.15, "optB88-vdW": 0.22, "spread": "0.11 eV (100%)"}, "top_eV": {"r²SCAN+rVV10": -1.56, "rev-vdW-DF2": -1.21, "optB88-vdW": -1.06, "spread": "0.50 eV (32%)"}, "reaction_energy_eV": {"r²SCAN+rVV10": -2.26, "rev-vdW-DF2": -1.88, "optB88-vdW": -1.74, "spread": "0.52 eV (23%)"}, "vibrations": "calculated", "log10_prefactor_per_second_at_250_C": 13.0, "notes_on_the_results": {"doubts": ["Its reaction energy is that of a lower form of the product, to which no way was calculated."]}}, "log10_rate_of_the_fastest_reaction_per_site_per_second": {"r²SCAN+rVV10": [5.5, 5.4, 5.4], "rev-vdW-DF2": [5.5, 5.4, 5.4], "optB88-vdW": [5.5, 5.4, 5.4], "spread": [0.0, 0.0, 0.0]}}, "hydroxylated Si₃N₄": {"cell": "1.50 nm², 150 atoms before the gas, 1×1 k-points and 540 eV", "whole_molecule": {"shortest_distances_Å": {"its O to the face's H": 1.79}, "bader_charge_of_the_bound_molecule_e": 0.05, "binding_energy_eV": {"r²SCAN+rVV10": -0.78, "rev-vdW-DF2": -0.69, "optB88-vdW": -0.84, "HSE06-D3(BJ)": -0.75, "ωB97M-V": -0.79, "spread": "0.15 eV (19%)"}, "vibrations": "calculated", "desorption": {"log10_prefactor_per_second_at_250_C": 16.7, "log10_rate_constant_per_second": {"r²SCAN+rVV10": [8.8, 10.3, 11.3], "rev-vdW-DF2": [9.9, 11.2, 12.1], "optB88-vdW": [8.1, 9.8, 10.9], "HSE06-D3(BJ)": [9.2, 10.7, 11.6], "ωB97M-V": [8.7, 10.2, 11.2], "spread": [1.8, 1.4, 1.2]}}}, "fastest_reaction_by_r²SCAN+rVV10_at_250_C": {"equation": "O–H* + butanal → O–(butanal·H)*", "doubts": ["Some of these results are doubtful; see the notes after them."], "sort": "addition of the face's O–H across its C=O bond", "lengths_at_its_top_Å": {"O–H, parting": 1.86, "H–O, forming": 2.07, "C–O, forming": 1.55}, "bader_charge_of_the_gas's_atoms_at_its_end_e": 0.0, "barrier_eV": {"r²SCAN+rVV10": 0.73, "rev-vdW-DF2": 0.71, "optB88-vdW": 0.76, "HSE06-D3(BJ)": 0.77, "ωB97M-V": 0.88, "spread": "0.17 eV (23%)"}, "top_eV": {"r²SCAN+rVV10": -0.05, "rev-vdW-DF2": 0.02, "optB88-vdW": -0.08, "HSE06-D3(BJ)": 0.03, "ωB97M-V": 0.08, "spread": "0.16 eV"}, "reaction_energy_eV": {"r²SCAN+rVV10": -0.89, "rev-vdW-DF2": -0.76, "optB88-vdW": -0.87, "HSE06-D3(BJ)": -0.92, "ωB97M-V": -0.93, "spread": "0.17 eV (19%)"}, "vibrations": "calculated and estimated", "log10_prefactor_per_second_at_250_C": 11.1, "notes_on_the_results": {"doubts": ["By r²SCAN+rVV10 at 250 °C its product mostly falls back, so its rate rests on the assumed further step, and would be higher if that is quicker.", "Its top has no imaginary vibration among the atoms that were moved, so it's very flat, or needs more of the face to move."]}}, "log10_rate_of_the_fastest_reaction_per_site_per_second": {"r²SCAN+rVV10": [-4.6, -6.3, -7.5], "rev-vdW-DF2": [-6.2, -7.6, -8.6], "optB88-vdW": [-4.9, -6.6, -7.7], "HSE06-D3(BJ)": [-4.3, -6.1, -7.3], "ωB97M-V": [-4.3, -6.0, -7.2], "spread": [1.9, 1.6, 1.4]}, "other_reactions": [{"equation": "N–H* + butanal → N–(butanal·H)*", "doubts": ["Some of these results are doubtful; see the notes after them."], "r²SCAN+rVV10": {"top_eV": 1.5, "reaction_energy_eV": 0.79}, "notes_on_the_results": {"doubts": ["At 250 °C its product mostly falls back.", "Another proposed path, which might be lower, came to nothing in DFT.", "Its reaction energy is that of a lower form of the product, to which no way was calculated."]}}]}}, "inhibitor_layers": {"Ru(0001)": {"form": "a layer of C₄H₇O from butanal, held by C–Ru and O–Ru bonds (butanal → C₄H₇O* + ½ H₂)", "molecules_in_the_cell": 6, "molecules_per_nm2": 3.8, "height_Å": 4.8, "bonds_to_the_face": {"C–Ru": {"for_each_molecule": 3.0, "mean_Å": 2.32}, "O–Ru": {"for_each_molecule": 1.5, "mean_Å": 2.18}}, "share_of_the_face_hidden_from_above": 0.96, "widest_opening_from_above_Å": 0.7, "widest_opening_with_one_missing_Å": 2.8, "energy_of_adding_the_first_eV": {"r²SCAN+rVV10": -1.62, "rev-vdW-DF2": -1.35, "optB88-vdW": -1.27, "spread": "0.35 eV (22%)"}}, "hydroxylated Si₃N₄": {"form": "a layer of C₄H₉O from butanal, held by C–O bonds, in place of some of the face's H (butanal + H* → C₄H₉O*)", "molecules_in_the_cell": 9, "molecules_per_nm2": 6.0, "height_Å": 5.5, "bonds_to_the_face": {"C–O": {"for_each_molecule": 1.0, "mean_Å": 1.44}}, "hydrogen_bonds": {"the face's N–H to its O": {"for_each_molecule": 0.6, "mean_Å": 2.06}, "its O–H to the face's O": {"for_each_molecule": 0.7, "mean_Å": 1.79}, "its O–H to the face's N": {"for_each_molecule": 0.2, "mean_Å": 2.09}}, "share_of_the_face_hidden_from_above": 1.0, "widest_opening_from_above_Å": 0.3, "widest_opening_with_one_missing_Å": 2.1, "face's_protons_left_in_the_cell": {"N–H": 9}, "energy_of_adding_the_first_eV": {"r²SCAN+rVV10": -0.89, "rev-vdW-DF2": -0.76, "optB88-vdW": -0.87, "HSE06-D3(BJ)": -0.92, "ωB97M-V": -0.93, "spread": "0.17 eV (19%)"}, "notes_on_the_results": {"doubts": ["By r²SCAN+rVV10 this form wouldn't be taken up in 100 s at 100 Pa and then stay for a second, between 100 and 300 °C, so the layer may not form."]}}}, "precursor_on_a_full_layer": {"Ru(0001)": {"not_searched": ["The clean face's reaction Ru(EtCp)₂ → Ru(EtCp)* + EtCp* wasn't searched here.", "The products of an attack at the O that anchors the inhibitor, with a ligand going to the face's Ru didn't keep their bonds as DFT relaxed them."], "whole_molecule": {"shortest_distances_Å": {"its H to an inhibitor's H": 2.14}, "height_of_its_Ru_above_the_undisturbed_layer's_highest_heavy_atom_Å": 2.2, "bader_charge_of_the_bound_molecule_e": 0.02, "binding_energy_eV": {"r²SCAN+rVV10": -0.82, "rev-vdW-DF2": -0.7, "optB88-vdW": -0.97, "spread": "0.27 eV (33%)"}, "vibrations": "estimated", "desorption": {"log10_prefactor_per_second_at_250_C": 18.2, "log10_rate_constant_per_second": {"r²SCAN+rVV10": [9.8, 11.4, 12.5], "rev-vdW-DF2": [11.2, 12.6, "at once"], "optB88-vdW": [8.1, 10.0, 11.3], "spread": [3.1, 2.6, null]}}}, "fastest_reaction_by_r²SCAN+rVV10_at_250_C": {"equation": "Ru(EtCp)₂ → C₁₄H₁₇Ru* + H*, by C–H scission", "doubts": ["Some of these results are doubtful; see the notes after them."], "sort": "scission of one of its C–H bonds", "lengths_at_its_top_Å": {"C–H, parting": 1.74}, "barrier_eV": {"r²SCAN+rVV10": 1.67, "rev-vdW-DF2": 1.71, "optB88-vdW": 1.7, "spread": "0.04 eV (2%)"}, "top_eV": {"r²SCAN+rVV10": 0.85, "rev-vdW-DF2": 1.01, "optB88-vdW": 0.74, "spread": "0.27 eV (32%)"}, "reaction_energy_eV": {"r²SCAN+rVV10": 0.21, "rev-vdW-DF2": 0.43, "optB88-vdW": 0.15, "spread": "0.28 eV (133%)"}, "vibrations": "estimated", "log10_prefactor_per_second_at_250_C": 12.4, "notes_on_the_results": {"doubts": ["By r²SCAN+rVV10 at 250 °C its H could return within a second, so its rate holds only if that H is carried off.", "The search moved inhibitors by up to 2.1 Å across the face, and the energies include that. No barrier to those moves was calculated, so the layer may block more than this shows."]}}, "log10_rate_of_the_fastest_reaction_per_site_per_second": {"r²SCAN+rVV10": [-10.8, -9.1, -8.0], "rev-vdW-DF2": [-12.6, -10.6, -9.2], "optB88-vdW": [-9.4, -8.0, -7.0], "spread": [3.2, 2.6, 2.2]}}, "hydroxylated Si₃N₄": "It wasn't calculated, since this layer isn't shown to stay at any of these temperatures, by any of the methods."}, "precursor_on_a_layer_with_one_molecule_missing": {"Ru(0001)": {"doubts": ["Some of these results are doubtful; see the notes after them."], "not_searched": ["The clean face's reaction Ru(EtCp)₂ → Ru(EtCp)* + EtCp* wasn't searched here.", "The products of an attack at the O that anchors the inhibitor, with a ligand going to the face's Ru didn't keep their bonds as DFT relaxed them."], "whole_molecule": {"shortest_distances_Å": {"its H to an inhibitor's O": 2.21}, "height_of_its_Ru_above_the_undisturbed_layer's_highest_heavy_atom_Å": 1.0, "bader_charge_of_the_bound_molecule_e": -0.01, "binding_energy_eV": {"r²SCAN+rVV10": -0.95, "rev-vdW-DF2": -0.82, "optB88-vdW": -1.19, "spread": "0.37 eV (39%)"}, "vibrations": "estimated", "desorption": {"log10_prefactor_per_second_at_250_C": 18.2, "log10_rate_constant_per_second": {"r²SCAN+rVV10": [8.2, 10.1, 11.4], "rev-vdW-DF2": [9.8, 11.5, 12.5], "optB88-vdW": [5.4, 7.9, 9.5], "spread": [4.4, 3.6, 3.0]}}}, "fastest_reaction_by_r²SCAN+rVV10_at_250_C": {"equation": "Ru(EtCp)₂ → C₁₄H₁₇Ru* + H*, by C–H scission", "doubts": ["Some of these results are doubtful; see the notes after them."], "sort": "scission of one of its C–H bonds", "lengths_at_its_top_Å": {"C–H, parting": 1.58}, "barrier_eV": {"r²SCAN+rVV10": 0.36, "rev-vdW-DF2": 0.56, "optB88-vdW": 0.8, "spread": "0.44 eV (122%)"}, "top_eV": {"r²SCAN+rVV10": -0.59, "rev-vdW-DF2": -0.26, "optB88-vdW": -0.39, "spread": "0.33 eV (56%)"}, "reaction_energy_eV": {"r²SCAN+rVV10": -1.37, "rev-vdW-DF2": -0.95, "optB88-vdW": -1.08, "spread": "0.42 eV (31%)"}, "vibrations": "estimated", "log10_prefactor_per_second_at_250_C": 11.9, "notes_on_the_results": {"doubts": ["By r²SCAN+rVV10 at 250 °C its H could return within a second, so its rate holds only if that H is carried off.", "The search moved inhibitors by up to 2.1 Å across the face, and the energies include that. No barrier to those moves was calculated, so the layer may block more than this shows."]}}, "log10_rate_of_the_fastest_reaction_per_site_per_second": {"r²SCAN+rVV10": [4.2, 3.9, 3.2], "rev-vdW-DF2": [2.1, 1.2, 0.6], "optB88-vdW": [3.5, 2.5, 1.7], "spread": [2.1, 2.7, 2.6]}, "notes_on_the_results": {"doubts": ["The search moved inhibitors by up to 1.7 Å across the face, and the energies include that. No barrier to those moves was calculated, so the layer may block more than this shows."]}}, "hydroxylated Si₃N₄": "It wasn't calculated, since this layer isn't shown to stay at any of these temperatures, by any of the methods."}, "comparison": {"about": "These are calculated steps on ideal slabs, and no forecast of whether or where a film grows, even where the methods agree. A rule that we built on such steps called 22 of 50 published cases of selective deposition rightly (44%), where always saying “no selectivity” gets 25. What follows comes from the same states as the rates above. The precursor's uptake is how often an empty site gains it for at least a second. Where the bound molecule stays that long, every collision is assumed to count, less any that a calculated saddle before that state turns back. Otherwise it's the collisions times the chance of its likeliest reaction that leaves its central atom there. It has a range where a product can fall back or carry that atom off, or where the whole molecule, if it ignored its neighbours, would fill most sites but leaves within a second, as the further step that uses that state up takes a second or no time. Where r²SCAN+rVV10 has a by-product leave within that second, its calculated exit is the further step, and gives no range. By our own criterion the inhibitor stays where a lone molecule takes the layer's form within 100 s at 100 Pa, and then can't return to the gas within a second. A form that loses an H to a metal, or an acidic one to a bare metallic nitride's N or a metal's adsorbed O (whose hop to the metal is assumed), stays instead unless it's over 0.2 eV uphill in free energy, with that H adsorbed or gone as H₂ at 0.1 Pa, and always where we lack the H's energy. The layer is then taken to be complete, unless heat removes one of its molecules, or takes one over the top of a scission on a metal (other than a β hydrogen's), within a second, which may only thin it, and the precursor then has no rate. Nor has it where a form that wouldn't last crosses such a top, or loses one of two fragments other than H, sooner than it returns to the gas. Otherwise, where no form stays the surface is taken to be clean, though a few molecules may still break there, and where only another form does, whose layer wasn't calculated, the precursor has no rate. A layer is full by our own cut-off on what a further molecule gains, and a missing molecule's site is as it was before the inhibitor came. Further bonds, cross-links and reactions of a molecule's leftover ligands are left out, and only a few sorts of loss were searched. A form that has given off a by-product is assumed not to return, though on a hydroxylated oxide it might, by taking a neighbouring OH's proton.", "the_inhibitor's_fate": {"Ru(0001)": {"note": "These leave out its decomposition, which has no calculated rate.", "r²SCAN+rVV10": ["stays unless it decomposes", "stays unless it decomposes", "stays unless it decomposes"], "rev-vdW-DF2": ["stays unless it decomposes", "stays unless it decomposes", "stays unless it decomposes"], "optB88-vdW": ["stays unless it decomposes", "stays unless it decomposes", "stays unless it decomposes"]}, "hydroxylated Si₃N₄": {"r²SCAN+rVV10": ["doesn't stay", "doesn't stay", "doesn't stay"], "rev-vdW-DF2": ["doesn't stay", "doesn't stay", "doesn't stay"], "optB88-vdW": ["doesn't stay", "doesn't stay", "doesn't stay"], "HSE06-D3(BJ)": ["doesn't stay", "doesn't stay", "doesn't stay"], "ωB97M-V": ["doesn't stay", "doesn't stay", "doesn't stay"]}}, "log10_of_the_precursor's_uptake_on_Ru(0001)_over_that_on_hydroxylated Si₃N₄": {"without the inhibitor": {"r²SCAN+rVV10": [23.1, 18.5, 15.3], "rev-vdW-DF2": [22.0, 17.6, 14.6], "optB88-vdW": [19.1, 15.2, 12.5], "spread": [4.0, 3.3, 2.8]}}, "at_250_C": {"the inhibitor": "By r²SCAN+rVV10, on Ru(0001) the inhibitor stays unless it decomposes, and on hydroxylated Si₃N₄ it doesn't stay. On Ru(0001) no rate is given for the layer's loss by heat or H₂. The film's own surface is like Ru(0001), so in this model further doses of the inhibitor would fare on the film as they do there.", "without the inhibitor": "By r²SCAN+rVV10, on Ru(0001) the precursor binds by 3.2 eV and stays, and is assumed to be taken up at every collision, which is an upper limit, as any barrier on its way in is left out. On Ru(0001) its bound state already has a bond far longer than in the gas, and so is partly reacted. On hydroxylated Si₃N₄ the precursor is taken up by reacting (O–H* + Ru(EtCp)₂ → O–Ru(EtCp)* + EtCpH), at under 10^-10 s⁻¹. On hydroxylated Si₃N₄ that reaction may have an easier way than the one that is given, so the rate may be too low. Its calculated uptake is at least tenfold faster on Ru(0001) by all 3 methods."}}}